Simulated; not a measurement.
{"material": "amorphous SiO₂/largely crystalline HfO₂ with an oxide layer of 75% Ge and 25% Ca", "family": "dipole layers between amorphous silica and largely crystalline hafnia", "design": {"dopant": "Ge", "codopant": "Ca", "share": 25}, "added_cations_1e14_per_cm2": {"Ca": 1.81, "Ge": 5.44}, "method": "Learned potentials made this structure. NEP89 quenched the two films, and PET-MAD relaxed them, and then, with every mass set to 25 u, melted the middle of the stack at 5000 K, held it at 3200 K for 4.5 ps, cooled it to 1400 K in 9 ps and then to 100 K, and relaxed it. r²SCAN at 500 eV (PAW, Γ point, dipole correction) then relaxed it for up to 12 steps, towards 0.12 eV/Å. Atoms tagged 0 stayed where the potentials put them, and those tagged 2 moved as one body. The undoped stacks' and crystalline oxides' values were calculated beforehand in the DFT code, with the same PAW files. A threshold shift is the vacuum step of a blank, which is the same stack with a layer of HfO₂, less this stack's.", "check_against_measurements": "This method missed its check: for six elements, differences between mean shifts were 0.32 V off, where 0.25 was allowed and predicting no change gives 0.44. That supports a large change's direction, and not its size. The other quantities are unchecked. No measured shift was compared for Ca. No measured shift was compared for Ge.", "limits": "There is no silicon channel, gate metal or fixed charge, and the layer was put at the interface by hand. The potentials have no explicit long-range electrostatics. PET-MAD's energies favour large dipoles more than r²SCAN's do, so it probably exaggerates differences between layers. The slab's free faces can set its gap. The melt's height is fixed by an assumed volume for each oxide, which the added thickness mostly repeats.", "note": "This is one small glass. Its step scatters from glass to glass by 0.6 to 1.2 V, depending on the layer, so only the mean of many is a prediction. A state's shares are as the DFT code divides it among the atoms, and another division would give other shares.", "zero_of_the_shifts": "The blank only adds HfO₂ to HfO₂, which should shift nothing, yet its vacuum step lies 0.26 ± 0.05 V from that of the stack with no layer, for an unknown cause. So the zero of these shifts is unsure by about that much, and those from the blank were mostly more negative than the measured ones. This layer's mean shift is negative from the blank and positive from the stack with no layer, so the calculation doesn't show which way it moves a threshold.", "threshold_shift_of_all_cells_V": {"mean": -0.26, "standard_error": 0.087, "cells": 128, "mean_from_the_stack_with_no_layer": 0.005}, "r2SCAN": {"vacuum_step_hafnia_less_silica_eV": -2.132, "slab_gap_eV": 3.254, "highest_filled_state_shares": {"O": 0.93, "Si": 0.04, "Hf": 0.0, "Ge": 0.0, "Ca": 0.03}, "lowest_empty_state_shares": {"O": 0.44, "Si": 0.0, "Hf": 0.45, "Ge": 0.11, "Ca": 0.0}, "threshold_shift_V": 0.539, "largest_force_left_eV_per_angstrom": 0.118, "dopants": {"Ca": {"effective_coordination_number": 4.6, "oxygen_bond_angstrom": 2.269, "share_of_its_oxygens_on_Si": 0.55, "share_of_its_oxygens_on_Hf": 0.55}, "Ge": {"effective_coordination_number": 4.05, "oxygen_bond_angstrom": 1.761, "share_of_its_oxygens_on_Si": 0.23, "share_of_its_oxygens_on_Hf": 0.64}}, "Si_O_Si_bridges": 43, "oxygens_on_one_Si": 10, "O_O_bonds": 0}, "structure_from_the_learned_potentials": {"cell_angstrom": [10.5, 10.5, 29.0], "elements": "O O O Si O Si O Si O O O Si Si O Si O Si O O Si O O O Si Si O O O Si Si O Si O Si O Si O Si O Si O O Si O Si O O O O Si O O O O O O O O O O Si O Si O Si O O O O O Si O O O O O Hf O Hf Hf Hf Hf O O O O Hf O O Hf O O Hf O O Hf O O Hf O O O Hf O O O O Hf O Hf Hf O O O Hf O Hf O Hf O Hf O O Hf O O O O O O O O O O Hf Hf O Hf O Hf O O Hf O O O Ge Ca O O O O O Ge Ge O Ge Ca O O O O Ge O O Ge", "tags": "0001011001011100000101101101110001101010100110110100101011000011010100011111211122112121222222122211211121212212221112121112222121121121221221121111111111111111111111", "positions_angstrom": [[5.747, 2.725, 7.638], [1.735, 3.892, 5.669], [0.318, 4.396, 7.816], [6.149, 3.189, 9.157], [6.294, 5.914, 7.498], [3.49, 3.776, 10.442], [2.168, 4.31, 9.636], [0.259, 4.372, 6.189], [9.318, 0.576, 5.408], [8.567, 5.41, 12.495], [5.131, 6.697, 5.402], [9.474, 8.748, 11.176], [0.793, 5.005, 9.246], [0.647, 1.551, 12.496], [8.843, 1.992, 6.068], [10.344, 5.91, 5.785], [7.461, 5.685, 8.6], [9.013, 8.357, 6.048], [1.593, 8.544, 7.772], [6.558, 7.721, 10.752], [6.5, 4.325, 5.447], [5.368, 8.687, 10.085], [9.49, 10.085, 12.055], [5.953, 2.95, 6.049], [1.331, 8.146, 9.292], [6.628, 6.024, 14.298], [3.918, 0.04, 8.635], [10.133, 4.974, 10.418], [10.013, 5.752, 11.853], [4.094, 8.859, 9.019], [9.634, 3.344, 5.578], [9.035, 6.769, 6.25], [1.346, 0.962, 8.44], [1.656, 0.787, 13.547], [6.548, 3.903, 12.647], [6.416, 5.857, 5.869], [0.094, 8.919, 9.986], [2.049, 9.017, 6.289], [6.45, 1.958, 10.081], [10.226, 0.905, 8.471], [7.054, 6.511, 9.863], [4.352, 7.884, 7.741], [3.193, 3.701, 6.397], [1.104, 6.585, 9.214], [6.996, 5.471, 12.819], [0.735, 9.336, 5.432], [2.798, 8.508, 9.944], [4.91, 4.165, 9.684], [9.304, 1.963, 7.637], [7.079, 2.39, 13.073], [8.743, 6.346, 7.822], [9.842, 10.011, 7.744], [0.761, 5.309, 12.763], [4.4, 3.028, 5.484], [7.861, 8.662, 10.87], [3.531, 5.275, 6.878], [3.37, 2.23, 10.65], [3.172, 0.535, 12.908], [7.236, 1.981, 5.733], [2.794, 10.474, 6.397], [9.833, 9.723, 6.144], [7.792, 6.409, 5.294], [9.746, 1.15, 11.697], [8.494, 2.008, 12.34], [3.943, 6.858, 6.505], [9.856, 1.208, 10.061], [7.516, 4.09, 8.917], [9.98, 7.375, 11.838], [2.828, 7.73, 5.691], [3.059, 2.506, 7.52], [2.815, 0.906, 7.749], [5.898, 1.222, 12.801], [1.862, 8.528, 20.02], [9.414, 0.489, 19.148], [2.333, 5.92, 19.834], [9.373, 5.44, 16.684], [0.48, 5.659, 23.275], [1.775, 0.642, 18.223], [0.553, 1.824, 19.408], [2.351, 9.122, 18.155], [2.231, 8.324, 22.171], [7.479, 5.66, 23.275], [0.1, 7.488, 15.048], [6.857, 10.194, 19.165], [7.481, 6.912, 21.692], [4.549, 5.495, 15.853], [9.23, 8.323, 22.174], [4.968, 2.063, 17.608], [7.478, 4.188, 21.888], [5.727, 3.072, 22.177], [0.479, 9.438, 21.888], [9.228, 4.512, 23.703], [7.481, 0.408, 23.281], [7.478, 1.662, 21.7], [7.547, 7.799, 17.917], [0.48, 0.407, 23.282], [5.734, 9.76, 23.703], [2.23, 4.51, 23.705], [4.11, 3.239, 19.093], [2.318, 2.826, 19.995], [7.482, 9.441, 21.884], [4.076, 10.151, 17.74], [9.043, 4.066, 18.247], [1.791, 5.729, 16.697], [5.724, 1.704, 23.654], [7.283, 5.122, 18.526], [2.228, 6.952, 23.643], [0.616, 6.844, 19.679], [5.729, 6.955, 23.645], [3.978, 5.66, 23.273], [4.939, 7.234, 14.409], [3.976, 4.187, 21.885], [9.228, 9.759, 23.706], [9.231, 1.702, 23.654], [3.089, 1.27, 16.652], [5.713, 7.607, 19.904], [7.717, 6.7, 19.62], [2.227, 1.7, 23.656], [8.722, 9.519, 17.992], [5.727, 4.514, 23.699], [5.622, 8.864, 17.957], [0.922, 9.845, 13.795], [1.937, 1.406, 15.033], [2.227, 3.07, 22.18], [0.479, 6.911, 21.69], [3.98, 6.912, 21.69], [2.232, 9.758, 23.701], [0.224, 3.058, 17.98], [9.232, 6.953, 23.647], [9.223, 8.149, 19.949], [3.825, 7.708, 18.359], [0.479, 1.66, 21.698], [4.717, 0.924, 15.345], [5.82, 2.696, 20.059], [9.228, 3.072, 22.179], [7.481, 1.525, 19.633], [3.976, 1.661, 21.698], [5.732, 8.324, 22.171], [9.564, 5.569, 19.543], [3.982, 0.407, 23.281], [3.984, 9.44, 21.887], [9.132, 2.873, 20.051], [6.518, 1.544, 16.385], [0.48, 4.187, 21.888], [9.84, 9.817, 16.391], [4.681, 5.092, 19.101], [4.706, 0.256, 13.732], [6.788, 5.955, 16.533], [5.083, 9.085, 13.588], [3.165, 6.723, 13.697], [2.98, 3.305, 17.14], [0.474, 7.709, 17.802], [3.492, 4.697, 11.822], [0.585, 9.168, 15.344], [0.252, 6.476, 16.452], [2.516, 4.089, 14.452], [3.029, 4.692, 16.014], [4.858, 0.767, 10.748], [7.203, 2.362, 14.706], [6.164, 6.802, 12.089], [7.73, 2.449, 17.767], [5.493, 7.94, 16.184], [2.474, 5.227, 13.111], [7.113, 10.212, 16.745], [2.134, 9.29, 16.163], [4.006, 6.569, 19.739]]}, "structure_after_r2SCAN": {"cell_angstrom": [10.5, 10.5, 29.0], "elements": "O O O Si O Si O Si O O O Si Si O Si O Si O O Si O O O Si Si O O O Si Si O Si O Si O Si O Si O Si O O Si O Si O O O O Si O O O O O O O O O O Si O Si O Si O O O O O Si O O O O O Hf O Hf Hf Hf Hf O O O O Hf O O Hf O O Hf O O Hf O O Hf O O O Hf O O O O Hf O Hf Hf O O O Hf O Hf O Hf O Hf O O Hf O O O O O O O O O O Hf Hf O Hf O Hf O O Hf O O O Ge Ca O O O O O Ge Ge O Ge Ca O O O O Ge O O Ge", "tags": "0001011001011100000101101101110001101010100110110100101011000011010100011111211122112121222222122211211121212212221112121112222121121121221221121111111111111111111111", "positions_angstrom": [[5.747, 2.725, 7.638], [1.735, 3.892, 5.669], [0.318, 4.396, 7.816], [6.161, 3.182, 9.148], [6.294, 5.914, 7.498], [3.523, 3.814, 10.423], [2.217, 4.295, 9.57], [0.259, 4.372, 6.189], [9.318, 0.576, 5.408], [8.657, 5.321, 12.476], [5.131, 6.697, 5.402], [9.501, 8.713, 11.193], [0.834, 4.992, 9.23], [0.8, 1.483, 12.464], [8.843, 1.992, 6.068], [10.344, 5.91, 5.785], [7.461, 5.685, 8.6], [9.013, 8.357, 6.048], [1.593, 8.544, 7.772], [6.576, 7.702, 10.782], [6.5, 4.325, 5.447], [5.376, 8.656, 10.104], [9.588, 10.045, 12.08], [5.953, 2.95, 6.049], [1.342, 8.132, 9.286], [6.79, 5.91, 14.282], [3.918, 0.04, 8.635], [10.206, 4.936, 10.422], [10.09, 5.718, 11.849], [4.104, 8.853, 9.024], [9.634, 3.344, 5.578], [9.035, 6.769, 6.25], [1.346, 0.962, 8.44], [1.855, 0.734, 13.484], [6.622, 3.826, 12.594], [6.416, 5.857, 5.869], [0.08, 8.873, 9.971], [2.049, 9.017, 6.289], [6.447, 1.957, 10.079], [10.226, 0.905, 8.471], [7.088, 6.526, 9.864], [4.352, 7.884, 7.741], [3.193, 3.701, 6.397], [1.149, 6.569, 9.206], [7.092, 5.383, 12.788], [0.735, 9.336, 5.432], [2.804, 8.509, 9.945], [4.935, 4.17, 9.657], [9.304, 1.963, 7.637], [7.208, 2.331, 13.012], [8.743, 6.346, 7.822], [9.842, 10.011, 7.744], [0.849, 5.32, 12.768], [4.4, 3.028, 5.484], [7.875, 8.644, 10.946], [3.531, 5.275, 6.878], [3.386, 2.282, 10.715], [3.37, 0.449, 12.845], [7.236, 1.981, 5.733], [2.794, 10.474, 6.397], [9.833, 9.723, 6.144], [7.792, 6.409, 5.294], [9.872, 1.101, 11.698], [8.64, 1.989, 12.314], [3.943, 6.858, 6.505], [9.905, 1.167, 10.066], [7.516, 4.09, 8.917], [10.007, 7.337, 11.844], [2.828, 7.73, 5.691], [3.059, 2.506, 7.52], [2.815, 0.906, 7.749], [6.063, 1.141, 12.738], [2.159, 8.425, 19.932], [9.71, 0.408, 19.089], [2.654, 5.822, 19.762], [9.629, 5.36, 16.605], [0.799, 5.588, 23.179], [2.063, 0.548, 18.166], [0.853, 1.747, 19.313], [2.632, 9.036, 18.073], [2.55, 8.252, 22.075], [7.798, 5.588, 23.179], [0.374, 7.423, 14.978], [7.173, 10.115, 19.089], [7.8, 6.841, 21.596], [4.72, 5.429, 15.779], [9.548, 8.252, 22.078], [5.244, 1.954, 17.552], [7.797, 4.117, 21.792], [6.045, 3.001, 22.081], [0.798, 9.367, 21.792], [9.547, 4.44, 23.607], [7.8, 0.336, 23.185], [7.796, 1.59, 21.604], [7.834, 7.698, 17.829], [0.798, 0.335, 23.186], [6.053, 9.689, 23.607], [2.548, 4.438, 23.609], [4.416, 3.157, 19.015], [2.617, 2.749, 19.906], [7.801, 9.369, 21.788], [4.352, 10.061, 17.654], [9.336, 3.974, 18.146], [2.008, 5.634, 16.705], [6.043, 1.633, 23.558], [7.58, 5.018, 18.466], [2.546, 6.881, 23.547], [0.935, 6.732, 19.584], [6.048, 6.883, 23.549], [4.297, 5.588, 23.177], [5.116, 7.147, 14.363], [4.295, 4.115, 21.789], [9.546, 9.687, 23.61], [9.55, 1.631, 23.558], [3.341, 1.184, 16.58], [6.031, 7.523, 19.823], [8.03, 6.608, 19.527], [2.546, 1.628, 23.56], [9.013, 9.418, 17.948], [6.046, 4.442, 23.603], [5.91, 8.797, 17.874], [1.13, 9.79, 13.73], [2.183, 1.346, 14.962], [2.546, 2.998, 22.084], [0.798, 6.84, 21.594], [4.298, 6.841, 21.594], [2.551, 9.686, 23.605], [0.515, 2.955, 17.872], [9.551, 6.881, 23.551], [9.531, 8.066, 19.86], [4.12, 7.64, 18.302], [0.798, 1.588, 21.602], [4.96, 0.824, 15.293], [6.132, 2.627, 19.972], [9.546, 3.0, 22.083], [7.794, 1.45, 19.544], [4.295, 1.589, 21.602], [6.051, 8.252, 22.075], [9.874, 5.476, 19.453], [4.3, 0.335, 23.185], [4.303, 9.368, 21.791], [9.436, 2.806, 19.955], [6.777, 1.438, 16.322], [0.798, 4.115, 21.792], [10.133, 9.763, 16.352], [4.998, 5.01, 19.009], [4.904, 0.166, 13.682], [6.941, 5.835, 16.506], [5.281, 9.002, 13.546], [3.288, 6.719, 13.716], [3.269, 3.216, 17.051], [0.741, 7.64, 17.729], [3.547, 4.808, 11.744], [0.844, 9.105, 15.281], [0.495, 6.407, 16.376], [2.642, 4.063, 14.382], [3.215, 4.61, 15.943], [4.831, 0.779, 10.742], [7.365, 2.313, 14.644], [6.223, 6.729, 12.108], [8.011, 2.362, 17.671], [5.744, 7.847, 16.122], [2.567, 5.254, 13.086], [7.387, 10.116, 16.676], [2.405, 9.223, 16.079], [4.318, 6.482, 19.653]]}, "run_times": ["melt and quench of 2 cells with the learned potential PET-MAD, 64 runs (166 atoms): 2,285 to 4,811 s each on 4 vCPUs (AMD EPYC, Intel Xeon).", "r²SCAN relaxation, 128 runs (166 atoms): 95 to 694 s each on 16 vCPUs (AMD EPYC, Intel Xeon).", "HSE06 single point, 4 runs (166 atoms): 393 to 558 s each on 16 vCPUs (AMD EPYC)."]}